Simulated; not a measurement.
{"formula": "Y2Ga2Sn", "space_group": "Cmmm", "property": "electric field gradients and quadrupole couplings", "method": {"name": "r²SCAN", "program": "dft", "known_error": "In our tests on 74 crystals, 83 quadrupole couplings of various elements lay typically 10% from the measured ones, and within 25% four times in five, though small ones can be far off."}, "notes": ["The gradients are for atoms at rest. Vzz is the tensor's principal value of largest size. A coupling is the size of eQVzz/h, for the isotope's tabulated quadrupole moment Q (Stone, IAEA, INDC(NDS)-0833, 2021).", "Spin–orbit coupling is left out, which can move the gradients at and beside Sn. In our tests it moved some heavy elements' by next to nothing, and Bi's in Bi₂Se₃ by over half."], "caution": "Some of these results are doubtful; see the notes after them.", "structure": {"cell": {"a": 4.064, "b": 13.696, "c": 4.174}, "sites": [["Y", "4i", 0, 0.1306, 0], ["Ga", "4j", 0, 0.2992, 0.5], ["Sn", "2c", 0.5, 0, 0.5]], "relaxed_in": "r²SCAN", "starting_structure": "a calculated one from the Alexandria database"}, "values": {"sites": {"Y": {"Vzz_1e21_V_per_m2": -1.3, "asymmetry": 0.44}, "Ga": {"Vzz_1e21_V_per_m2": 5.18, "asymmetry": 0.54, "Vzz_axis": "along b", "isotope": "69Ga", "quadrupole_coupling_size_MHz": 21.4, "highest_NQR_line_MHz": 11.2}, "Sn": {"Vzz_1e21_V_per_m2": 10.2, "asymmetry": 0.63}}}, "ground_state": {"method": "r²SCAN", "program": "dft", "energy_above_hull_meV_per_atom": 79, "magnetic_order": "none"}, "notes_on_the_results": {"notes": ["By Löwdin's projections, Ga's p orbital along the axis of Vzz holds 0.75 electrons, and the two across it 0.86 each on average. These counts move charge from anions to cations, so they compare only between sites with like neighbours, and to about 0.03 electron. In our tests an imbalance of under 0.2 electron followed the gradient poorly.", "At Y and Sn, a coarser mesh of k-points may change the gradient by up to a quarter, or by 0.04 × 10²¹ V/m² where it is small.", "The remaining notes are on the crystal's structure and ground state.", "Another structure of this formula, one from OQMD in space group P4/mbm, lies 29 meV per atom below the crystal."]}, "run_times": {"this_property": ["r²SCAN single point with electric field gradients (5 atoms, 3,528 k-points): 17 s on 16 vCPUs (Intel Xeon).", "r²SCAN single point with electric field gradients (5 atoms, 1,728 k-points): 45 s on 4 vCPUs (Intel Xeon).", "r²SCAN single point (5 atoms, 768 k-points): 16 s on 4 vCPUs (Intel Xeon).", "Together these used 8.6 vCPU-minutes."]}}